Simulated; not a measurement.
{"formula": "Cu2ZnSiS4", "space_group": "Pc", "property": "point defect", "of": {"defect": "Cu vacancy", "site": ["Cu", "2a", 0, 0.1542, 0]}, "method": {"name": "r²SCAN supercell at one k-point, searched from several starting structures in PBEsol, corrected for its size, and set against HSE06's band edges", "program": "VASP 6.6.1, with our DFT code for the band edges and the permittivity, and pydefect 0.10.1 for the correction", "known_error": "This sort of defect wasn't checked systematically, but donors' levels deeper than 0.1 eV were 0.4 eV from measured ones on average, and anion vacancies' 0.6 eV; formation energies were 0.5 eV off for Schottky and Frenkel pairs, nearly all in halides, and a like calculation of neutral oxygen vacancies was 0.8 eV off."}, "notes": ["The remaining notes are on the crystal's structure and ground state.", "r²SCAN puts Cu's and Ag's filled d levels too high, so such a compound's gap is typically 0.6 to 1.1 eV too narrow, and can close."], "caution": "Some of these results are doubtful; see the notes after them.", "structure": {"cell": {"a": 6.112, "b": 6.368, "c": 9.575, "beta": 129.64}, "sites": [["Cu", "2a", 0, 0.1542, 0], ["Cu", "2a", 0.2458, 0.329, 0.7508], ["Zn", "2a", 0.747, 0.3254, 0.2467], ["Si", "2a", 0.5033, 0.1732, 0.499], ["S", "2a", 0.1566, 0.175, 0.5034], ["S", "2a", 0.3762, 0.3297, 0.2586], ["S", "2a", 0.6209, 0.1424, 0.9947], ["S", "2a", 0.8625, 0.3263, 0.7397]], "relaxed_in": "r²SCAN", "starting_structure": "a calculated one from the Materials Project"}, "values": {"host_band_gap_eV": 3.05, "stable_charges": [0, -1], "transition_levels": [{"charges": "0/-1", "above_valence_band_eV": 0.17, "below_conduction_band_eV": 2.88, "kind": "shallow acceptor"}], "formation_energy_with_fermi_level_at_valence_band_top_eV": {"0": 0.97, "-1": 1.14}, "formation_energy_with_fermi_level_in_mid_gap_eV": -0.38, "growth_for_these_energies": {"favours_the_defect": "most", "chemical_potentials_from_elements_at_0_K_eV": {"Cu": -0.38}, "in_equilibrium_with": ["solid SiS₂ from the Materials Project", "solid ZnS from the Materials Project", "solid Cu₃SiS₄ from Alexandria"]}, "opposite_growth": {"chemical_potentials_from_elements_at_0_K_eV": {"Cu": 0.0}, "in_equilibrium_with": ["elemental Cu"], "adds_to_formation_energy_eV": 0.38}}, "ground_state": {"method": "r²SCAN", "program": "our DFT code", "energy_above_hull_meV_per_atom": 0, "magnetic_order": "none"}, "notes_on_the_results": {"notes": ["Charges from +1 to −1 were calculated, in a supercell of 64 atoms whose images lie 11.5 Å apart. There, at one mean-value k-point, away from Γ, VASP relaxed seven defect structures with PBEsol, and then, with r²SCAN, the best at each charge that the defect held. A relaxation stops, often at its first step in the second functional, once it is predicted to gain under 4 meV more in the first or 8 meV in the second, and that gain is counted. One that runs out of steps may have up to 50 meV left. The size correction (after Kumagai and Oba) uses a static permittivity of 8.5 to 9.0 by axis. Of two sites it is on the one that is lowest at a charge of −1, by 0.05 eV in PBEsol. Its other charges were started only there, and on another site its levels may differ.", "Aligned by the mean electrostatic potential, HSE06's valence-band top lies 0.75 eV below r²SCAN's, and its conduction-band bottom 0.15 eV above r²SCAN's, whose gap is 2.15 eV with the supercell's settings. Unless it is said below, a deep level stays put while those edges move, so its depth changes by that edge's shift.", "The level (0/−1) is shallow: no deeper state of its hole was found by a search that began in PBEsol, and a hydrogen-like model with a calculated band mass of 0.95 free-electron masses binds it by roughly 0.17 eV.", "At a charge of −1, its 4 nearest S (at first 2.29 to 2.33 Å away) move by under 0.05 Å on average.", "With the Fermi level less than 1.91 eV below the conduction-band bottom its energy is below zero, so it would form until it had pushed the Fermi level back.", "HSE06 often makes so wide a gap too narrow, by a few tenths of an eV or, in the widest, by over 2 eV, so levels may lie further from one edge or both than is given, and one just inside the true gap may be missed. The edges' error also passes into the formation energies of charged states, and of those with a shallow or localised carrier."]}, "run_times": {"this_property": ["Our DFT code, r²SCAN single point (16 atoms, 36 k-points): 18 s on 4 vCPUs (Intel Xeon Platinum 8488C).", "Our DFT code, HSE06 single point with band energies (16 atoms, 36 k-points, bands at 3 k-points): 1.7 min on 16 vCPUs (AMD EPYC).", "Our DFT code, r²SCAN single point with band energies (16 atoms, 64 k-points, bands at 4 k-points): 24 s on 4 vCPUs (AMD EPYC).", "Our DFT code, r²SCAN DFPT Γ-point phonons, permittivity and Born charges with their ground state (16 atoms, 54 k-points, further k-points of its own for the field's response): 7.7 min on 4 vCPUs (Intel Xeon Platinum 8259CL).", "pydefect, finite-size charge corrections, 6 runs: 2 s each on 4 vCPUs (AMD EPYC), summing to 12 s.", "Its runs, timed or not, include those on the perfect crystal, and any on an element, but not those behind its hull of competing phases."]}}